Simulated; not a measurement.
{"property": "core-level binding energies and their shifts (XPS)", "surface": "bare monoclinic HfO₂(001)", "species": "SiMe3Cl (chlorotrimethylsilane), after a reaction on the surface. It is split into C3H9Si (bonded to the surface's O) and Cl (bonded to the surface's Hf). Within the adsorbate 1 Si–Cl bond opened. Within the slab 1 Hf–O bond opened and 1 Hf–O bond formed.", "structure_from": "r²SCAN+rVV10 in our DFT code relaxed it, after a search with a learned potential. That search was for the whole adsorbate and met this product on the way, so other products may lie lower, and the barrier to it wasn't calculated. In that functional it lies at -3.11 eV from the clean slab and the free adsorbate.", "series": ["Core levels of the products of the adsorption of trimethylsilyl compounds, Me3SiX, on bare monoclinic HfO₂(001), changing the group X", "Core levels of the products of the adsorption of the methylchlorosilanes on bare monoclinic HfO₂(001), changing the number of Cl", "Core levels of the products of the adsorption of SiMe3Cl on bare HfO₂, changing its form and face", "Core levels of the products of the adsorption of SiMe3Cl on monoclinic HfO₂(001), changing how the surface is ended"], "slab": "The slab was cut from the bulk crystal, with 4 trilayers, of which the lowest is held. Its back is bare and relaxed. Here its cell has 64 O, 32 Hf, Si, 3 C, 9 H and Cl in all, on 1.06 nm², which makes 0.95 of the added species per nm². The clean face is metastable, as a rearranged form of a slab of 96 atoms lies about 0.4 eV lower in r²SCAN+rVV10.", "definition": "A binding energy is the energy that takes one electron out of that atom's core shell, with the other electrons relaxed and the nuclei held, as in the main line of an X-ray photoelectron spectrum (XPS). It counts from the clean face's vacuum level, with the substrate's own lines held where they are on the clean face, as spectra are aligned in practice. A measured spectrum counts from the sample's Fermi level, and so lies several eV lower, so it's the distances between the lines here, the substrate's included, that compare with one. A shift is this line less the other, so that a positive one is a higher binding energy. Its initial-state part is the change in the depth of the shell's Kohn–Sham level without a hole, and its final-state part is the rest, which is negative where the hole is better screened. Satellites, multiplets and vibrations are left out.", "method": "Plane-wave PAW DFT in VASP 6.6.1, in r²SCAN, HSE06 and PBEsol, all on that one structure, with a cutoff of 450 eV, real-space projectors, Gaussian smearing of 0.05 eV, the Γ point, and the Coulomb kernel cut off across the vacuum. The PAW files are O, Hf_sv_GW, Si_GW, C, H and Cl_GW. Each energy is the difference of two self-consistent total energies, with and without the hole (ΔSCF). The hole is spherical and has no spin, and the rest of the core is frozen. The runs have no spin. The electron leaves the slab. Our own classical correction turns the thin slab, with a hole in every cell, into a thick solid with one hole. It treats the hole as a charge in a layered dielectric (after Komsa and Pasquarello, Phys. Rev. Lett. 110, 095505, 2013), whose permittivity is the slab's own answer to a field in r²SCAN. With a hole the bands' fillings are held, with few or no empty bands, so VASP's warnings of too few bands and of their order are expected. The energy is minimised until a step gains under 3 meV, or for at most 16 steps (twice, if those still gain over 30), in PBEsol from the ground state's orbitals, and then in each other functional from the last one's. That aims at the state which grows out of the ground state, though where the hole pulls an empty level down, electrons can drift into it. Charges are Bader's, from critic2, and count the hole's own. They're only a rough guide to a shift, since a hole makes its atom's basin swell, and the border between two atoms of one element moves easily. So a species' gain of Bader electrons overstates what the hole draws from the slab, most of all where its atom is bonded to the surface. A bond here is a distance within about 0.4 Å of the sum of two covalent radii. For H that is 0.3 Å, so a line's fragment may be named without an H that bridges to the surface.", "scale": "The calculation gives only differences, so each functional is made to match one measured line of each element, which no shift depends on: Si 2p3/2 at 107.1 eV in SiH4 gas (our estimate from the 107.3 eV that Ozaki et al., 2016 give for Si 2p, which we take for the doublet's centre); Cl 2p3/2 at 207.39 eV in HCl gas (as given by Beach, 1985); C 1s at 290.84 eV in CH4 gas (as given by Wang and Chong, 2025); Hf 4f7/2 at 14.2 eV from the Fermi level in hafnium (as given by the X-Ray Data Booklet), with HSE06 made to match r²SCAN on HfCl4 gas instead; O 1s at 539.9 eV in H2O gas (as given by Ozaki et al., 2016). ", "known_errors": "Our lab check was on OH, water and small molecules on oxides, half of them on TiO₂. r²SCAN missed 14 measured shifts between two lines of one element in one sample by 0.30 eV on average, or 11% of their mean size (HSE06 by 0.31 eV and PBEsol by 0.29 eV), and by 1.1 at most, and had the right sign in 14 of the 14 of 0.2 eV or more. It missed 4 distances between lines of unlike elements by 0.34 eV on average, or 0.16% (HSE06 by 0.26 eV and PBEsol by 0.53 eV), and by 0.5 at most. That met our own marks. It had no case like this one, with such a species on this sort of substrate, so these values' errors may be larger. A transition metal's own line in a compound is less sure: r²SCAN missed 6 measured shifts of Ti, Cr, Fe and Co between gases by 0.45 eV on average, or 18% (HSE06 by 0.30 eV). The scale of Hf is set in a metallic crystal, and carries over to other materials less well. On such scales r²SCAN's binding energies of gases were off from measurements by -0.1 to +0.1 eV for Sn, -1.2 to -0.3 eV for Ti, -1.1 to -0.3 eV for Cr, +0.3 to +0.4 eV for Fe and +0.2 to +0.9 eV for Co (at most 0.3%), and no other element was tested. A distance between such a line and another element's has that error too, and shifts between like compounds should be surer. On the molecules by which we chose the PAW files, r²SCAN's shifts differed on average from those of all-electron PySCF, whose whole core relaxes, by 0.18 eV for Si (7%; 6 molecules; 0.11 eV in the final-state part alone), 0.09 eV for Cl (3%; 7 molecules; 0.03 eV in the final-state part alone), 0.05 eV for C (1%; 10 molecules; 0.03 eV in the final-state part alone), 0.04 eV for Hf (2%; 3 molecules; 0.25 eV in the final-state part alone) and 0.03 eV for O (2%; 8 molecules; 0.05 eV in the final-state part alone). In tests on a few insulators and semiconductors, a line moved by 0.03 eV on average and 0.16 at most with the holes twice as far apart, at the same coverage (21 holes, in PBEsol); by 0.03 eV on average and 0.10 at most with a thicker slab (9 holes, in PBEsol); by 0.01 eV on average and 0.08 at most with a finer k-mesh (15 holes, in PBEsol); by 0.03 eV on average and 0.13 at most with a cutoff of 600 eV and exact projectors (9 holes, in r²SCAN). Between our thin slabs of one compound, the distance of the substrate's own lines from each other varies by up to about 0.4 eV (0.7 in SrTiO₃). No shift of a surface species from a free molecule was checked against measurements, and such a one also has the error of the face's vacuum level. The lines are for this coverage, and include the field of the species in the other cells. In three PBEsol tests outside metals, a quarter of the coverage moved a line by 0.14 to 0.37 eV, or 14 to 27% of the species' change to the vacuum level. A line also depends on its structure: bonds 0.02 Å shorter moved one molecule's Hf 4f by 0.22 eV.", "substrate": {"about": "Its own lines are of a hole on one atom near the clean slab's middle, which is only 5 Å under its outermost atoms, moved by their initial-state shifts to the mean of that element's atoms there.", "binding_energy_eV": {"Hf 4f7/2": {"r²SCAN": 22.11, "HSE06": 22.1, "PBEsol": 21.76}, "O 1s": {"r²SCAN": 536.05, "HSE06": 536.04, "PBEsol": 536.18}}, "standard_deviation_of_those_atoms'_levels_in_r²SCAN_eV": {"Hf": 0.02, "O": 0.19}, "electronic_permittivity_in_the_slab's_middle_in_r²SCAN": 4.2, "change_of_the_vacuum_level_from_the_clean_face's_in_r²SCAN_eV": -0.25}, "lines": [{"line": "Si 2p3/2", "atom": "Si1", "which_is": "Si in C3H9Si, bonded to 3 C, and to O of the surface", "atoms_like_it_with_itself": 1, "bond_lengths_ang": {"C": [1.86, 1.87, 1.87], "surface O": [1.7]}, "height_over_the_clean_face's_outermost_heavy_atom_ang": 1.8, "binding_energy_eV": {"r²SCAN": 106.18, "HSE06": 106.2, "PBEsol": 106.14}, "shifts": [{"from": "free SiMe3Cl's Si bonded to 3 C and Cl", "eV": {"r²SCAN": -0.73, "HSE06": -0.74, "PBEsol": -0.75}, "initial-state_part_in_r²SCAN_eV": 0.24, "final-state_part_in_r²SCAN_eV": -0.97}], "in_r²SCAN": {"bader_charge_without_and_with_the_hole_e": [2.89, 2.14], "species'_gain_of_bader_electrons_with_the_hole": 0.25, "correction_for_the_hole's_images_already_included_eV": 3.41}}, {"line": "Cl 2p3/2", "atom": "Cl2", "which_is": "Cl, bonded to 2 Hf of the surface", "atoms_like_it_with_itself": 1, "bond_lengths_ang": {"surface Hf": [2.44, 2.94]}, "height_over_the_clean_face's_outermost_heavy_atom_ang": 0.9, "binding_energy_eV": {"r²SCAN": 204.34, "HSE06": 204.36, "PBEsol": 204.37}, "shifts": [{"from": "free SiMe3Cl's Cl bonded to Si", "eV": {"r²SCAN": -0.98, "HSE06": -0.94, "PBEsol": -0.95}, "initial-state_part_in_r²SCAN_eV": 0.59, "final-state_part_in_r²SCAN_eV": -1.57}], "in_r²SCAN": {"bader_charge_without_and_with_the_hole_e": [-0.68, 0.04], "species'_gain_of_bader_electrons_with_the_hole": 0.23, "correction_for_the_hole's_images_already_included_eV": 3.15}}, {"line": "C 1s", "atom": "C3", "which_is": "C in C3H9Si, bonded to 3 H and Si", "atoms_like_it_with_itself": 3, "bond_lengths_ang": {"H": [1.09, 1.09, 1.1], "Si": [1.87]}, "height_over_the_clean_face's_outermost_heavy_atom_ang": 2.4, "binding_energy_eV": {"r²SCAN": 289.33, "HSE06": 289.35, "PBEsol": 289.37}, "shifts": [{"from": "free SiMe3Cl's C bonded to 3 H and Si", "eV": {"r²SCAN": -0.82, "HSE06": -0.82, "PBEsol": -0.83}, "initial-state_part_in_r²SCAN_eV": 0.24, "final-state_part_in_r²SCAN_eV": -1.06}], "in_r²SCAN": {"bader_charge_without_and_with_the_hole_e": [-0.71, -1.42], "species'_gain_of_bader_electrons_with_the_hole": 0.11, "range_of_the_like_atoms'_initial-state_shifts_from_this_one_eV": [-0.16, 0.03], "correction_for_the_hole's_images_already_included_eV": 3.49}}, {"line": "Hf 4f7/2", "atom": "Hf4", "which_is": "surface Hf bonded to 6 O, and to Cl of the species", "atoms_like_it_with_itself": 1, "bond_lengths_ang": {"O": [1.99, 2.04, 2.08, 2.14, 2.22, 2.52], "species Cl": [2.94]}, "height_over_the_clean_face's_outermost_heavy_atom_ang": -1.1, "binding_energy_eV": {"r²SCAN": 22.0, "HSE06": 21.99, "PBEsol": 21.65}, "shifts": [{"from": "the substrate's own line", "eV": {"r²SCAN": -0.12, "HSE06": -0.12, "PBEsol": -0.11}, "initial-state_part_in_r²SCAN_eV": -0.21, "final-state_part_in_r²SCAN_eV": 0.09}], "in_r²SCAN": {"bader_charge_without_and_with_the_hole_e": [2.6, 2.72], "correction_for_the_hole's_images_already_included_eV": 2.96}}, {"line": "O 1s", "atom": "O5", "which_is": "surface O bonded to 2 Hf, and to Si of the species", "atoms_like_it_with_itself": 1, "bond_lengths_ang": {"Hf": [2.07, 2.26], "species Si": [1.7]}, "height_over_the_clean_face's_outermost_heavy_atom_ang": 0.1, "binding_energy_eV": {"r²SCAN": 536.74, "HSE06": 536.71, "PBEsol": 536.79}, "shifts": [{"from": "the substrate's own line", "eV": {"r²SCAN": 0.69, "HSE06": 0.67, "PBEsol": 0.6}, "initial-state_part_in_r²SCAN_eV": 0.21, "final-state_part_in_r²SCAN_eV": 0.48}], "in_r²SCAN": {"bader_charge_without_and_with_the_hole_e": [-1.49, -0.88], "correction_for_the_hole's_images_already_included_eV": 3.15}}, {"line": "Hf 4f7/2", "atom": "Hf6", "which_is": "surface Hf bonded to 4 O, and to Cl of the species", "atoms_like_it_with_itself": 1, "bond_lengths_ang": {"O": [1.91, 1.96, 2.1, 2.11], "species Cl": [2.44]}, "height_over_the_clean_face's_outermost_heavy_atom_ang": -0.9, "binding_energy_eV": {"r²SCAN": 22.12, "HSE06": 22.11, "PBEsol": 21.78}, "shifts": [{"from": "the substrate's own line", "eV": {"r²SCAN": 0.0, "HSE06": 0.01, "PBEsol": 0.02}, "initial-state_part_in_r²SCAN_eV": -0.17, "final-state_part_in_r²SCAN_eV": 0.17}], "in_r²SCAN": {"bader_charge_without_and_with_the_hole_e": [2.51, 2.63], "correction_for_the_hole's_images_already_included_eV": 2.98}}, {"line": "Hf 4f7/2", "atom": "Hf7", "which_is": "surface Hf bonded to 6 O", "atoms_like_it_with_itself": 1, "bond_lengths_ang": {"O": [2.04, 2.04, 2.08, 2.11, 2.26, 2.26]}, "height_over_the_clean_face's_outermost_heavy_atom_ang": -0.9, "binding_energy_eV": {"r²SCAN": 22.12, "HSE06": 22.12, "PBEsol": 21.77}, "shifts": [{"from": "the substrate's own line", "eV": {"r²SCAN": 0.01, "HSE06": 0.02, "PBEsol": 0.02}, "initial-state_part_in_r²SCAN_eV": -0.1, "final-state_part_in_r²SCAN_eV": 0.11}], "in_r²SCAN": {"bader_charge_without_and_with_the_hole_e": [2.64, 2.77], "correction_for_the_hole's_images_already_included_eV": 2.97}}], "agreement_of_the_functionals": {"shifts_whose_sign_they_agree_on": 5, "shifts_whose_sign_they_disagree_on": 0, "other_shifts_within_0.1_eV_of_zero_in_one_or_more": 2, "their_mean_span": "0.03 eV, or 6% of the shifts' mean size"}, "clean_face's_top_atoms'_binding_energies_in_r²SCAN_eV": ["O bonded to 2 Hf, 0.3 Å deep: 535.15", "Hf bonded to 5 O, 0.9 Å deep: 22.14", "Hf bonded to 6 O, 1.1 Å deep: 21.97", "O bonded to 3 Hf, 1.7 Å deep: 536.33", "O bonded to 4 Hf, 2.0 Å deep: 536.36", "O bonded to 4 Hf, 2.6 Å deep: 536.13"], "structure": {"about": "In Å, with z along the outward normal. The atoms with lines are numbered, and the rest of the species and the slab's nearest atoms follow.", "cell_ang": [[10.179, 0.0, 0.0], [0.0, 10.368, 0.0], [0.0, 0.0, 24.0]], "atoms": ["Si1 0.00 0.00 0.00", "Cl2 -3.68 -0.36 -0.90", "C3 1.72 0.35 0.63", "Hf4 -5.52 -1.52 -2.89", "O5 0.15 -0.21 -1.68", "Hf6 -3.59 1.32 -2.66", "Hf7 1.76 1.03 -2.66", "C -0.63 -1.59 0.72", "H 0.08 -2.41 0.56", "H -0.78 -1.47 1.80", "H -1.59 -1.88 0.29", "C -1.12 1.44 0.40", "H -1.85 1.18 1.17", "H -0.53 2.29 0.74", "H -1.69 1.79 -0.47", "H 2.13 1.30 0.27", "H 1.68 0.45 1.72", "H 2.43 -0.45 0.40", "O -4.63 2.64 -1.74", "O -2.05 2.33 -3.32", "O -6.78 -0.15 -2.19", "O -6.99 -2.79 -3.50", "O 3.03 2.42 -3.44", "O 0.68 2.53 -1.81", "Hf -0.13 -1.78 -3.00", "O -4.57 -3.06 -1.84", "O -4.47 2.16 -4.38", "O 1.24 -0.49 -4.03", "O -4.02 -0.35 -3.88", "O -6.27 -0.81 -4.85", "O 0.69 2.04 -4.37", "O -4.24 -3.06 -4.42", "O 0.77 -3.11 -1.82", "Hf -0.55 3.64 -2.90", "Hf -5.74 3.75 -2.95", "Hf -2.88 3.21 -5.26", "O -1.22 -0.68 -4.63", "Hf 2.19 3.19 -5.25", "Hf -7.87 -1.93 -5.33", "Hf -5.12 0.60 -5.65", "Hf -3.20 -4.09 -2.73", "Hf -0.02 0.58 -5.64"]}, "run_times": ["the ground state of a slab in VASP, in PBEsol and then r²SCAN and then HSE06, with its answer to a field (110 atoms): 2,756 s on 16 vCPUs (AMD EPYC).", "a core hole of a slab in VASP, in PBEsol and then r²SCAN and then HSE06, 7 runs (110 atoms): 860 to 1,462 s each on 16 vCPUs (AMD EPYC)."]}